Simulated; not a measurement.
{"formula": "SrPtAuAl2", "space_group": "P4/nmm", "property": "Mössbauer parameters", "of": {"nucleus": "197Au"}, "method": {"name": "r²SCAN", "program": "dft", "known_error": "Those of linear gold(I) were 11 to 38% too small, and those of square-planar gold(III) up to 1.9 mm/s off, most of all where the measured one is near zero."}, "notes": ["Spin–orbit coupling is left out, which can move the gradients at and beside Pt and Au. In our tests it moved some heavy elements' by next to nothing, and Bi's in Bi₂Se₃ by over half.", "The line was fitted to shifts from −1.47 to +2.45 mm/s, so one outside that range may be further off."], "values": {"sites": {"Au": {"isomer_shift_mm_per_s": null, "quadrupole_splitting_mm_per_s": 0.94, "Vzz_1e21_V_per_m2": 8.85, "asymmetry": 0, "Vzz_axis": "along c"}}}, "structure": {"origin_choice": 2, "cell": {"a": 4.483, "c": 10.215}, "sites": [["Sr", "2c", 0.25, 0.25, 0.25], ["Pt", "2c", 0.25, 0.25, 0.6227], ["Au", "2a", 0.75, 0.25, 0], ["Al", "2b", 0.75, 0.25, 0.5], ["Al", "2c", 0.25, 0.25, 0.8677]], "relaxed_in": "r²SCAN", "starting_structure": "a calculated one from the Open Quantum Materials Database"}, "ground_state": {"method": "r²SCAN", "program": "dft", "energy_above_hull_meV_per_atom": 41, "magnetic_order": "none"}, "notes_on_the_results": {"notes": ["The parameters are for atoms at rest. Velocities are for the γ ray of 77.3 keV. The splitting has the sign of eQVzz, for the ground level's tabulated quadrupole moment Q of +547 mb (Stone, IAEA, INDC(NDS)-0833, 2021).", "At Au the isomer shift comes out as +4.77 mm/s.", "By Löwdin's projections in the DFT code, Au's d orbitals hold 9.61 electrons, and dxy + dx²−y² − (dxz + dyz)/2 − dz² is 0.00, with z along the axis of Vzz. These counts move charge from anions to cations, so they compare only between sites with like neighbours, and to about 0.03 electron. A positive imbalance makes Vzz more positive, but uneven p orbitals, which aren't counted, often outweigh it.", "The isomer shift is against a source in Pt, from the density at the nucleus by a straight line that is fitted to the measured shifts of 12 sites. It misses those by nearly a fifth of their range, so the shift isn't given as a value."]}, "run_times": {"this_property": ["r²SCAN single point with electric field gradients (10 atoms, 1,960 k-points): 53 s on 4 vCPUs (Intel Xeon).", "r²SCAN single point with electric field gradients on a coarser k-mesh as a check (10 atoms, 968 k-points): 48 s on 4 vCPUs (Intel Xeon).", "r²SCAN single point (10 atoms, 432 k-points): 19 s on 4 vCPUs (AMD EPYC).", "Together these used 8.0 vCPU-minutes."]}}